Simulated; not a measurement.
{"formula": "Ni3Sn2V(PO4)6", "space_group": "R3", "property": "refractive index and optical absorption", "method": {"name": "r²SCAN+U by independent particles, moved to HSE06's gap, without excitons, local fields, phonons or spin–orbit coupling", "program": "dft", "known_error": "We have no test on magnets, and in our tests on 54 other crystals with direct gaps over 1.2 eV, it missed the refractive index measured below the gap by 3% on average."}, "notes": ["In a magnet one shift for all transitions is crude, and those within an ion's own shell, which colour many such crystals, are missing.", "The onsets share the error of HSE06's gap. In our tests on 44 magnetic insulators of 3d metals, HSE06 missed the measured gap, mostly an edge of absorption, by 0.7 eV on average, and was usually too wide.", "Coordinates of k are in the reciprocal axes of the conventional cell.", "The remaining notes are on the crystal's structure and ground state.", "In our tests on oxides, the gap in r²SCAN with a U missed measured ones by 0.5 eV on average, and was about as often too wide as too narrow.", "r²SCAN+U can choose the wrong magnetic order, or give one to a crystal that really has none."], "caution": "Some of these results are doubtful; see the notes after them.", "values": {"refractive_index_at_long_wavelengths": 1.8, "electronic_permittivity": 3.22, "refractive_index_at_589_nm": 1.85, "refractive_index_at_589_nm_by_polarisation": {"across c": 1.83, "along c": 1.89}, "birefringence_at_long_wavelengths": 0.062, "birefringence_at_589_nm": 0.064, "abbe_number": null, "onset_of_direct_absorption_at_1_per_μm_eV": 2.69, "onset_above_band_gap_eV": 0.11, "onset_of_direct_absorption_at_10_per_μm_eV": 3.41, "direct_absorption_at_589_nm_per_μm": 0, "efficiency_of_an_ideal_solar_cell_0.5_μm_thick_by_direct_absorption_percent": 5.9}, "structure": {"cell": {"a": 8.607, "c": 20.21}, "sites": [["Ni", "3a", 0, 0, 0], ["Ni", "3a", 0, 0, 0.2052], ["Ni", "3a", 0, 0, 0.4983], ["Sn", "3a", 0, 0, 0.3544], ["Sn", "3a", 0, 0, 0.8533], ["V", "3a", 0, 0, 0.7033], ["P", "9b", -0.0011, 0.7035, 0.1017], ["P", "9b", 0.0378, 0.3696, 0.2672], ["O", "9b", -0.0042, 0.7891, 0.1654], ["O", "9b", 0.0043, 0.8357, 0.7756], ["O", "9b", 0.0144, 0.1977, 0.6626], ["O", "9b", 0.0136, 0.1817, 0.2835], ["O", "9b", 0.1339, 0.6793, 0.7058], ["O", "9b", 0.1374, 0.4539, 0.2058], ["O", "9b", 0.1606, 0.6687, 0.092], ["O", "9b", 0.1636, 0.4888, 0.5918]], "relaxed_in": "r²SCAN+U (U = 2.4 eV on Ni and 1 eV on V)", "starting_structure": "a calculated one from the Materials Project"}, "ground_state": {"method": "r²SCAN+U", "program": "dft", "energy_above_hull_meV_per_atom": 107, "magnetic_order": "ferrimagnetic"}, "notes_on_the_results": {"notes": ["Every transition is moved up by 1.33 eV, which makes the least direct gap 2.69 eV, as in HSE06. The band gap in HSE06 is 2.58 eV, and without a phonon or the flip of a spin nothing is absorbed between the two.", "The transition across r²SCAN+U's least direct gap, at a point near k = (0.4, −0.33, 0.33), is forbidden or nearly so: its Kane energy 2|p|²/m is under 0.01 eV. No transition at that point up to 3.0 eV higher has a mean Kane energy of 1 eV.", "Some polarisation reaches 1 per μm at 2.69 eV, but from 2.76 to 2.91 eV none does, and only at 2.96 eV do they all. By axis, it is first reached at 2.69 eV across c and 2.92 eV along c. In between, the strongest absorption falls back to 0.00 per μm, at 2.86 eV.", "Up to 10 eV, the mean ε₂, smoothed by 0.1 eV, has 5 peaks, of which the lowest in energy and the most prominent are 0.68 at 3.4 eV, 1.4 at 6.2 eV, 1.5 at 7.3 eV and 1.7 at 8.0 eV.", "The mean index rises by 0.0619 from 656 to 486 nm, for an Abbe number of 13.7, which doesn't count, since the crystal absorbs at or near those wavelengths.", "Sunlight (AM1.5G) offers 5.2 mA/cm² above the band gap of 2.58 eV, of which a film 500 nm thick on a mirror, with no reflection at its front, absorbs 2.8 by direct transitions. With only the radiative loss of a perfect absorber with that gap, a film's efficiency would be 5.9%.", "A weaker band lies below the main absorption, and the onset at 1 per μm may be either's."]}, "run_times": {"this_property": ["HSE06 single point with band energies (36 atoms, 16 k-points, bands at 6 k-points, spin-polarised): 4.6 min on 16 vCPUs (Intel Xeon).", "r²SCAN+U single point with independent-particle optics (36 atoms, 98 k-points, 254 bands, k·p interpolation between the k-points, spin-polarised): 94 s on 16 vCPUs (AMD EPYC).", "r²SCAN+U single point with independent-particle optics (36 atoms, 98 k-points, 1 k-point for the optics, 65 empty bands, spin-polarised): 3.2 min on 16 vCPUs (Intel Xeon).", "Together these used 2.5 vCPU-hours."]}}